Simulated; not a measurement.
{"material": "monolayer MoS₂ on ZrN(100)", "family": "contacts to monolayer semiconductors", "design": {"channel": "MoS2", "contact": "ZrN", "face": null}, "system": "monolayer MoS₂ on ZrN(100)", "channel": "MoS₂", "contact": "ZrN", "contact_structure": "rock salt", "contact_face": "(100)", "method": "One unstrained sheet on a slab of the contact, relaxed in r²SCAN+rVV10 by our DFT code, with 0.1 eV of Gaussian smearing, from a structure that the learned potential PET-MAD had chosen and relaxed. The free sheet's HSE06 band edges, with spin–orbit shifts from r²SCAN in VASP, are placed by the electrostatic potential at the sheet's innermost atoms. The values are the cells' weighted mean.", "check_against_measurements": {"summary": "Against published spectra of 18 monolayers on clean conductors (such as those of Bruix et al.), hole barriers were 0.20 eV off (root mean square, and 0.64 at worst), and the change from one channel to another 0.13 eV off, while three monolayer transistors' electron barriers (Xing et al. and Liu et al.) were 0.16 to 0.63 eV under the calculated ones. The change from one contact to another is much less sure: in those spectra it was 0.23 eV off, no better than predicting no change (0.20), and in devices, mostly of thicker flakes that were calculated as one sheet, it was 0.34 eV off against 0.42, a gain that rests on one laboratory's series, with only 5 of 14 large calculated changes measured at half their size or more. One more measured contact gave no result, as its relaxation didn't settle. A later comparison, with one spectrum each of MoSSe, WSSe, PtTe₂, phosphorene, arsenene and PbI₂ (such as that of Sakano et al.), was worse: their hole barriers were 0.38 eV off (0.73 for phosphorene), and a change of channel 0.41 eV, against 0.73 for predicting none. Beyond those, only the dichalcogenides of Mo and W, PtSe₂, InSe and GaSe were compared. The other properties, the metallic compounds and most of the other contacts weren't.", "properties": {"electron barrier": {"bar": "missed, with an error of 0.23 eV in a change of contact in spectra, against 0.20 for predicting no change, though it met the bar in devices and, over all the spectra, for a change of channel", "least_change_taken_as_resolved": "0.45 eV"}, "hole barrier": {"bar": "missed, with an error of 0.23 eV in a change of contact in spectra, against 0.20 for predicting no change, though it met the bar in devices and, over all the spectra, for a change of channel", "least_change_taken_as_resolved": "0.45 eV"}}, "failed": {"a barrier's change between two contacts, against spectra": "an error in a change of 0.23 eV, against a bar of 0.40 and 0.20 for predicting no change, though it beat that against devices"}}, "limits": "This is an ideal, clean and static contact to an undoped sheet, unlike a metal that is evaporated straight onto one. The free sheet's edges are moved rigidly, which leaves out the contact's screening of the gap and the mixing of their states. Barriers read from transistors can be far lower. Only pure Fe, Co and Ni have spin, and no charge density wave is looked for. The sheet can shift one thin slab's work function by up to about 0.3 eV.", "caution": "Some of these results are doubtful; see the notes after them.", "definitions": "The electron barrier is the sheet's conduction edge less the Fermi level, and the hole barrier the Fermi level less its valence edge. The spacing is between the two facing planes of atoms. The work of separation parts the two without letting either relax.", "free_sheet": {"structure": "2H", "lattice_A": [3.172, 3.172], "ionisation_energy_eV": 6.305, "electron_affinity_eV": 4.228}, "values": {"electron_barrier_eV": 0.224, "hole_barrier_eV": 1.854, "work_function_of_slab_underside_eV": 2.205, "vacuum_level_change_on_adding_sheet_eV": 2.249, "rigid_work_of_separation_J_per_m2": 1.228, "spacing_between_outer_planes_A": 2.848}, "cells": [{"contact_thickness": "4 planes", "contact_strains": [0.0186, -0.0198], "area_A2": 52.29, "weight": 0.5, "values": {"electron_barrier_eV": 0.24, "hole_barrier_eV": 1.838, "work_function_of_slab_underside_eV": 2.173, "vacuum_level_change_on_adding_sheet_eV": 2.305, "rigid_work_of_separation_J_per_m2": 1.272, "spacing_between_outer_planes_A": 2.838}, "largest_force_eV_per_A": 0.035, "structure_from_learned_potential": {"cell_A": [[3.172, 0.0, 0.0], [0.0, 16.484, 0.0], [0.0, 0.0, 27.168]], "symbols": ["Mo", "S", "S", "Mo", "S", "S", "Mo", "S", "S", "Mo", "S", "S", "Mo", "S", "S", "Mo", "S", "S", "Zr", "Zr", "Zr", "Zr", "Zr", "N", "N", "N", "N", "N", "Zr", "Zr", "Zr", "Zr", "Zr", "N", "N", "N", "N", "N", "Zr", "Zr", "Zr", "Zr", "Zr", "N", "N", "N", "N", "N", "Zr", "Zr", "Zr", "Zr", "Zr", "N", "N", "N", "N", "N"], "positions_A": [[2.321, 6.362, 18.599], [2.336, 8.199, 20.168], [2.353, 8.167, 17.055], [3.925, 9.089, 18.58], [3.906, 11.007, 20.017], [3.884, 10.791, 16.901], [2.318, 11.812, 18.38], [2.349, 13.726, 19.833], [2.378, 13.564, 16.727], [3.941, 14.579, 18.235], [3.898, 16.418, 19.796], [3.869, 16.448, 16.693], [2.304, 17.374, 18.26], [2.34, 19.114, 19.936], [2.366, 19.304, 16.817], [3.933, 20.122, 18.435], [3.91, 21.862, 20.12], [3.894, 22.036, 17.002], [-0.035, 13.194, 13.924], [0.021, 9.902, 13.922], [0.009, 6.585, 13.915], [-0.03, 3.282, 13.918], [0.038, -0.004, 13.923], [1.583, 14.84, 13.918], [1.597, 11.552, 13.94], [1.583, 8.245, 13.942], [1.592, 4.932, 13.935], [1.59, 1.636, 13.929], [1.586, 14.835, 11.629], [1.586, 11.539, 11.629], [1.586, 8.242, 11.629], [1.586, 4.945, 11.629], [1.586, 1.648, 11.629], [0.0, 0.0, 11.742], [0.0, 13.187, 11.742], [0.0, 9.89, 11.742], [0.0, 6.594, 11.742], [0.0, 3.297, 11.742], [0.0, 0.0, 9.4], [0.0, 13.187, 9.4], [0.0, 9.89, 9.4], [0.0, 6.594, 9.4], [0.0, 3.297, 9.4], [1.586, 1.648, 9.326], [1.586, 14.835, 9.326], [1.586, 11.539, 9.326], [1.586, 8.242, 9.326], [1.586, 4.945, 9.326], [1.586, 1.648, 7.193], [1.586, 14.835, 7.193], [1.586, 11.539, 7.193], [1.586, 8.242, 7.193], [1.586, 4.945, 7.193], [0.0, 3.297, 7.0], [0.0, 0.0, 7.0], [0.0, 13.187, 7.0], [0.0, 9.89, 7.0], [0.0, 6.594, 7.0]]}, "structure_after_dft": {"cell_A": [[3.172, 0.0, 0.0], [0.0, 16.484, 0.0], [0.0, 0.0, 27.168]], "symbols": ["Mo", "S", "S", "Mo", "S", "S", "Mo", "S", "S", "Mo", "S", "S", "Mo", "S", "S", "Mo", "S", "S", "Zr", "Zr", "Zr", "Zr", "Zr", "N", "N", "N", "N", "N", "Zr", "Zr", "Zr", "Zr", "Zr", "N", "N", "N", "N", "N", "Zr", "Zr", "Zr", "Zr", "Zr", "N", "N", "N", "N", "N", "Zr", "Zr", "Zr", "Zr", "Zr", "N", "N", "N", "N", "N"], "positions_A": [[2.344, 6.374, 18.511], [2.372, 8.195, 20.079], [2.389, 8.173, 16.942], [3.96, 9.078, 18.496], [3.934, 10.988, 19.946], [3.909, 10.793, 16.812], [2.349, 11.822, 18.333], [2.392, 13.709, 19.811], [2.42, 13.564, 16.672], [3.985, 14.524, 18.218], [3.921, 16.415, 19.735], [3.899, 16.428, 16.673], [2.333, 17.419, 18.222], [2.376, 19.142, 19.878], [2.405, 19.302, 16.711], [3.966, 20.112, 18.354], [3.931, 21.862, 20.019], [3.912, 22.035, 16.898], [-0.037, 13.197, 13.968], [0.023, 9.905, 13.978], [0.021, 6.583, 13.968], [-0.036, 3.283, 13.972], [0.027, -0.001, 13.969], [1.579, 14.845, 13.914], [1.593, 11.551, 13.92], [1.58, 8.24, 13.936], [1.591, 4.935, 13.931], [1.581, 1.635, 13.913], [1.586, 14.835, 11.657], [1.586, 11.539, 11.657], [1.586, 8.242, 11.657], [1.586, 4.945, 11.657], [1.586, 1.648, 11.657], [0.0, 0.0, 11.799], [0.0, 13.187, 11.799], [0.0, 9.89, 11.799], [0.0, 6.594, 11.799], [0.0, 3.297, 11.799], [0.0, 0.0, 9.468], [0.0, 13.187, 9.468], [0.0, 9.89, 9.468], [0.0, 6.594, 9.468], [0.0, 3.297, 9.468], [1.586, 1.648, 9.349], [1.586, 14.835, 9.349], [1.586, 11.539, 9.349], [1.586, 8.242, 9.349], [1.586, 4.945, 9.349], [1.586, 1.648, 7.24], [1.586, 14.835, 7.24], [1.586, 11.539, 7.24], [1.586, 8.242, 7.24], [1.586, 4.945, 7.24], [0.0, 3.297, 7.094], [0.0, 0.0, 7.094], [0.0, 13.187, 7.094], [0.0, 9.89, 7.094], [0.0, 6.594, 7.094]]}}, {"contact_thickness": "5 planes", "contact_strains": [0.0186, -0.0198], "area_A2": 52.29, "weight": 0.5, "values": {"electron_barrier_eV": 0.207, "hole_barrier_eV": 1.87, "work_function_of_slab_underside_eV": 2.238, "vacuum_level_change_on_adding_sheet_eV": 2.193, "rigid_work_of_separation_J_per_m2": 1.183, "spacing_between_outer_planes_A": 2.859}, "largest_force_eV_per_A": 0.013, "structure_from_learned_potential": {"cell_A": [[3.172, 0.0, 0.0], [0.0, 16.484, 0.0], [0.0, 0.0, 29.489]], "symbols": ["Mo", "S", "S", "Mo", "S", "S", "Mo", "S", "S", "Mo", "S", "S", "Mo", "S", "S", "Mo", "S", "S", "Zr", "Zr", "Zr", "Zr", "Zr", "N", "N", "N", "N", "N", "Zr", "Zr", "Zr", "Zr", "Zr", "N", "N", "N", "N", "N", "Zr", "Zr", "Zr", "Zr", "Zr", "N", "N", "N", "N", "N", "Zr", "Zr", "Zr", "Zr", "Zr", "N", "N", "N", "N", "N", "Zr", "Zr", "Zr", "Zr", "Zr", "N", "N", "N", "N", "N"], "positions_A": [[2.263, 0.506, 20.666], [2.297, 2.226, 22.375], [2.316, 2.441, 19.266], [3.889, 3.235, 20.874], [3.875, 5.035, 22.489], [3.862, 5.075, 19.37], [2.289, 5.954, 20.92], [2.309, 7.863, 22.378], [2.331, 7.673, 19.272], [3.898, 8.683, 20.747], [3.867, 10.606, 22.18], [3.838, 10.4, 19.063], [2.275, 11.424, 20.56], [2.313, 13.299, 22.078], [2.344, 13.261, 18.984], [3.905, 14.23, 20.526], [3.857, 15.989, 22.173], [3.828, 16.151, 19.052], [-0.038, 13.186, 16.224], [0.032, 9.902, 16.23], [-0.014, 6.6, 16.22], [-0.016, 3.284, 16.217], [0.041, -0.011, 16.227], [1.589, 14.828, 16.232], [1.594, 11.548, 16.23], [1.579, 8.256, 16.26], [1.592, 4.942, 16.255], [1.591, 1.63, 16.258], [1.586, 14.835, 13.952], [1.586, 11.539, 13.952], [1.586, 8.242, 13.952], [1.586, 4.945, 13.952], [1.586, 1.648, 13.952], [0.0, 0.0, 14.016], [0.0, 13.187, 14.016], [0.0, 9.89, 14.016], [0.0, 6.594, 14.016], [0.0, 3.297, 14.016], [0.0, 0.0, 11.67], [0.0, 13.187, 11.67], [0.0, 9.89, 11.67], [0.0, 6.594, 11.67], [0.0, 3.297, 11.67], [1.586, 1.648, 11.671], [1.586, 14.835, 11.671], [1.586, 11.539, 11.671], [1.586, 8.242, 11.671], [1.586, 4.945, 11.671], [1.586, 1.648, 9.394], [1.586, 14.835, 9.394], [1.586, 11.539, 9.394], [1.586, 8.242, 9.394], [1.586, 4.945, 9.394], [0.0, 3.297, 9.356], [0.0, 0.0, 9.356], [0.0, 13.187, 9.356], [0.0, 9.89, 9.356], [0.0, 6.594, 9.356], [0.0, 3.297, 7.199], [0.0, 0.0, 7.199], [0.0, 13.187, 7.199], [0.0, 9.89, 7.199], [0.0, 6.594, 7.199], [1.586, 4.945, 7.0], [1.586, 1.648, 7.0], [1.586, 14.835, 7.0], [1.586, 11.539, 7.0], [1.586, 8.242, 7.0]]}, "structure_after_dft": {"cell_A": [[3.172, 0.0, 0.0], [0.0, 16.484, 0.0], [0.0, 0.0, 29.489]], "symbols": ["Mo", "S", "S", "Mo", "S", "S", "Mo", "S", "S", "Mo", "S", "S", "Mo", "S", "S", "Mo", "S", "S", "Zr", "Zr", "Zr", "Zr", "Zr", "N", "N", "N", "N", "N", "Zr", "Zr", "Zr", "Zr", "Zr", "N", "N", "N", "N", "N", "Zr", "Zr", "Zr", "Zr", "Zr", "N", "N", "N", "N", "N", "Zr", "Zr", "Zr", "Zr", "Zr", "N", "N", "N", "N", "N", "Zr", "Zr", "Zr", "Zr", "Zr", "N", "N", "N", "N", "N"], "positions_A": [[2.316, 0.487, 20.611], [2.354, 2.222, 22.291], [2.375, 2.429, 19.177], [3.942, 3.238, 20.798], [3.915, 5.023, 22.414], [3.902, 5.076, 19.283], [2.326, 5.94, 20.854], [2.344, 7.841, 22.318], [2.364, 7.669, 19.198], [3.928, 8.681, 20.704], [3.892, 10.587, 22.146], [3.863, 10.387, 19.008], [2.302, 11.376, 20.535], [2.373, 13.284, 22.024], [2.403, 13.244, 18.964], [3.964, 14.257, 20.495], [3.908, 16.0, 22.13], [3.881, 16.141, 18.987], [-0.051, 13.191, 16.243], [0.047, 9.904, 16.245], [-0.013, 6.601, 16.236], [-0.035, 3.284, 16.238], [0.05, -0.009, 16.243], [1.587, 14.826, 16.237], [1.591, 11.547, 16.238], [1.585, 8.251, 16.248], [1.586, 4.943, 16.262], [1.582, 1.636, 16.251], [1.586, 14.835, 13.984], [1.586, 11.539, 13.984], [1.586, 8.242, 13.984], [1.586, 4.945, 13.984], [1.586, 1.648, 13.984], [0.0, 0.0, 14.014], [0.0, 13.187, 14.014], [0.0, 9.89, 14.014], [0.0, 6.594, 14.014], [0.0, 3.297, 14.014], [0.0, 0.0, 11.695], [0.0, 13.187, 11.695], [0.0, 9.89, 11.695], [0.0, 6.594, 11.695], [0.0, 3.297, 11.695], [1.586, 1.648, 11.698], [1.586, 14.835, 11.698], [1.586, 11.539, 11.698], [1.586, 8.242, 11.698], [1.586, 4.945, 11.698], [1.586, 1.648, 9.418], [1.586, 14.835, 9.418], [1.586, 11.539, 9.418], [1.586, 8.242, 9.418], [1.586, 4.945, 9.418], [0.0, 3.297, 9.408], [0.0, 0.0, 9.408], [0.0, 13.187, 9.408], [0.0, 9.89, 9.408], [0.0, 6.594, 9.408], [0.0, 3.297, 7.236], [0.0, 0.0, 7.236], [0.0, 13.187, 7.236], [0.0, 9.89, 7.236], [0.0, 6.594, 7.236], [1.586, 4.945, 7.066], [1.586, 1.648, 7.066], [1.586, 14.835, 7.066], [1.586, 11.539, 7.066], [1.586, 8.242, 7.066]]}}], "notes_on_the_results": {"notes": ["in the slab's own method the sheet's conduction edge lies at +0.05 eV from the Fermi level, so with 0.1 eV of smearing electrons enter that band and hold the Fermi level there; the electron barrier uses HSE06's edge with its spin–orbit shift, which lies at +0.17 eV from that one", "the sheet is chemically bound, by over 1 J/m², so mixed states may lie in its gap, and the barriers only say where the free sheet's edges would lie"]}, "run_times": ["starting structure from the learned potential PET-MAD, 2 runs (58 to 68 atoms): 35 to 58 s each on 16 vCPUs (AMD EPYC).", "r²SCAN+rVV10 relaxation in our DFT code, 2 runs (58 to 68 atoms): 322 to 1,086 s each on 16 vCPUs (AMD EPYC, Intel Xeon).", "r²SCAN+rVV10 single point in our DFT code (58 atoms): 81 s on 16 vCPUs (AMD EPYC).", "r²SCAN+rVV10 single points on the whole and its two parts in our DFT code, 2 runs (58 to 68 atoms): 237 to 429 s each on 16 vCPUs (Intel Xeon).", "r²SCAN+rVV10 single point in our DFT code (68 atoms): 62 s on 60 vCPUs (AMD EPYC)."]}